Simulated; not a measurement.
{"formula": "C4H7K3O12P2", "space_group": "P-1", "property": "spin–orbit splittings at the band edges", "method": {"name": "r²SCAN with spin–orbit coupling", "program": "dft", "known_error": "In our tests on 11 semiconductors with no atom heavier than tellurium, r²SCAN's split-off energies were typically 5% under the measured ones (in Carrier and Wei, arXiv:cond-mat/0403409), while its gaps are usually too narrow, and its spin splittings have had only one test against measurement (Sakano et al., arXiv:1205.3005)."}, "notes": ["The bands, and so the gap, were made self-consistent with spin–orbit coupling, with no atom moved.", "The crystal has an inversion, which with time reversal keeps every level twofold, so no band's spins are split.", "Coordinates of k are in the reciprocal axes of the conventional cell.", "The remaining notes are on the crystal's structure and ground state.", "The gap in r²SCAN+rVV10 is typically 20 to 30% too narrow, by our tests."], "values": {"r²SCAN_gap_without_the_coupling_eV": 5.53, "r²SCAN_gap_with_the_coupling_eV": 5.53, "valence_top_at": "zone-boundary point k = (0.5, −0.5, 0.5)", "conduction_bottom_at": "zone-boundary point k = (0, 0.5, −0.5)", "valence_spin_splitting_meV": 0, "valence_spin_splitting_coefficient_α_eV_Å": 0, "conduction_spin_splitting_meV": 0, "conduction_spin_splitting_coefficient_α_eV_Å": 0}, "structure": {"cell": {"a": 8.464, "b": 8.869, "c": 9.807, "alpha": 113.42, "beta": 93.99, "gamma": 95.5}, "sites": [["K", "1a", 0, 0, 0], ["K", "1d", 0.5, 0, 0], ["K", "2i", 0.1738, 0.1804, 0.4479], ["K", "2i", 0.3295, 0.4409, 0.1866], ["H", "1g", 0, 0.5, 0.5], ["H", "1h", 0.5, 0.5, 0.5], ["H", "2i", 0.0657, 0.7841, 0.2623], ["H", "2i", 0.0834, 0.5024, 0.8967], ["H", "2i", 0.1949, 0.782, 0.528], ["H", "2i", 0.264, 0.5504, 0.831], ["H", "2i", 0.3759, 0.9109, 0.5478], ["H", "2i", 0.4464, 0.2537, 0.7808], ["C", "2i", 0.0513, 0.5948, 0.7285], ["C", "2i", 0.1495, 0.5914, 0.8621], ["C", "2i", 0.3065, 0.8435, 0.6013], ["C", "2i", 0.4019, 0.7129, 0.6144], ["P", "2i", 0.213, 0.1259, 0.7728], ["P", "2i", 0.2677, 0.792, 0.1387], ["O", "2i", 0.0422, 0.3022, 0.2562], ["O", "2i", 0.0581, 0.094, 0.6734], ["O", "2i", 0.0727, 0.4814, 0.6016], ["O", "2i", 0.1527, 0.7128, 0.2207], ["O", "2i", 0.1718, 0.7537, 0.9784], ["O", "2i", 0.2116, 0.2054, 0.9378], ["O", "2i", 0.2768, 0.9514, 0.7457], ["O", "2i", 0.2965, 0.9766, 0.2136], ["O", "2i", 0.34, 0.2188, 0.7123], ["O", "2i", 0.4081, 0.6955, 0.1099], ["O", "2i", 0.4321, 0.6078, 0.4862], ["O", "2i", 0.4452, 0.7117, 0.7361]], "relaxed_in": "r²SCAN+rVV10", "starting_structure": "a measured one from the Crystallography Open Database"}, "ground_state": {"method": "r²SCAN+rVV10", "program": "dft", "energy_above_hull_meV_per_atom": 116, "magnetic_order": "none"}, "notes_on_the_results": {"notes": ["Without the coupling, neither edge is a threefold level that lies clear of the other bands, so no split-off energy is given."]}, "run_times": {"this_property": ["r²SCAN single point, 2 runs (56 atoms): 10 s (18 k-points) and 31 s (75 k-points) on 16 vCPUs (AMD EPYC).", "r²SCAN single point with band energies, 2 runs (56 atoms, 18 k-points): 22 s (bands at 29 k-points) and 33 s (bands at 78 k-points) on 16 vCPUs (AMD EPYC).", "r²SCAN+SOC single point with band energies (56 atoms, 18 k-points, with a search for the band edges over many further k-points): 40 s on 16 vCPUs (AMD EPYC).", "Together these used 36 vCPU-minutes."]}}